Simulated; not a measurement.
{"formula": "Y4FeAl", "space_group": "C2/m", "property": "orbital make-up of the electronic states", "method": {"name": "r²SCAN, with Löwdin's projections of the states", "program": "our DFT code", "known_error": "In our tests on 61 crystals, our DFT code and VASP agreed within 0.05 eV on a centre and 1 point on a share nine times in ten, but another choice of orbitals often changes a share by 10 to 60% of itself, and typically moves a centre by 0.1 eV, or by 0.3 for an early metal's d and 0.7 for a metal's p."}, "notes": ["Our DFT code projects the states on free atoms' orbitals, made orthogonal by Löwdin's method, and our own script averages over energy, so counts and shares are approximate.", "A shell's centre is the mean energy of the middle 80% of its filled states, over all its element's atoms, and its marks are the means around their 10% and 90% points. Its count includes its share of the bonds, so a formally empty shell has one too.", "Energies are from the Fermi level, and states are counted down to −12 eV, or −17 for Y 4d and Al 3p. A shell may have gaps between its marks, so its centre is a mean and needn't be a level. Weight in a distant band can pull a mark far out, and the centre too.", "Densities of states are of both spins, and are converged to about 5%, except beside narrow peaks and in dips. Those at the Fermi level are averaged over about 0.1 eV, so beside a steep edge they take in its tail.", "The rest of the states lies in shells that aren't named, such as most elements' outer s, or in no orbital, as between the atoms. Most metals' empty p shells aren't projected on, so their neighbours' counts and shares take in part of that weight.", "The d shell of Y is wide enough to take in part of the neighbours' states, so its weight in the filled states and at the Fermi level can be too high.", "The remaining notes are on the crystal's structure and ground state.", "r²SCAN puts the magnetic metals Cr, Fe and Co too low in energy beside many of their compounds, so one that has been made can seem unstable, most of all where that element is among its competing phases.", "r²SCAN can give a metal moments that are too large, or that the real one lacks, and can choose the wrong order."], "caution": "The crystal's structure or ground state is in some doubt; see the notes after the results.", "structure": {"cell": {"a": 16.527, "b": 5.607, "c": 7.661, "beta": 117.25}, "sites": [["Y", "4i", 0.0198, 0, 0.7257], ["Y", "4i", 0.1672, 0, 0.2163], ["Y", "4i", 0.3485, 0, 0.0833], ["Y", "4i", 0.384, 0, 0.5899], ["Fe", "4g", 0, 0.3055, 0], ["Al", "4i", 0.1915, 0, 0.6531]], "relaxed_in": "r²SCAN", "starting_structure": "a calculated one from the Alexandria database"}, "values": {"filled_shells": {"Y 4d": {"electrons_per_atom": 2.1, "centre_eV": -1.38, "lower_mark_eV": -3.4, "upper_mark_eV": -0.3}, "Fe 3d": {"electrons_per_atom": 6.8, "centre_eV": -2.29, "lower_mark_eV": -3.5, "upper_mark_eV": -0.8}, "Al 3p": {"electrons_per_atom": 2.6, "centre_eV": -1.59, "lower_mark_eV": -3.0, "upper_mark_eV": -0.5}}, "states_at_the_fermi_level_per_eV_per_atom": 0.69, "mean_states_per_eV_per_atom_in_ranges_from_the_fermi_level": {"−1.5 to 0 eV": 1.03, "−0.3 to 0 eV": 0.72, "0 to 0.3 eV": 0.77, "0 to 1.5 eV": 1.07}, "shares_at_the_fermi_level_percent": {"Y 4d": 65, "Fe 3d": 16, "Al 3p": 6, "the rest": 13}, "states_at_the_fermi_level_per_eV_per_atom_of_its_element": {"Y 4d": 0.67, "Fe 3d": 0.64, "Al 3p": 0.26}}, "ground_state": {"method": "r²SCAN", "program": "our DFT code", "energy_above_hull_meV_per_atom": 87, "magnetic_order": "antiferromagnetic"}, "notes_on_the_results": {"notes": ["Within 1.5 eV of the Fermi level the density of states, per eV and atom and averaged over about 0.1 eV, is highest (1.32) at the upper end of that range. Within 1.5 eV of the Fermi level it is lowest (0.62) at +0.10 eV.", "The remaining notes are on the crystal's structure and ground state.", "The crystal's relaxation began in space group C2/c with 12 atoms in the primitive cell, and didn't keep that symmetry.", "The pattern of the opposed spins is in doubt, since the order that was lowest in rougher runs seems to lack a change of structure by which the ground state gained."]}, "run_times": {"this_property": ["Our DFT code, r²SCAN single point with density of states (24 atoms, 105 k-points, 540-point k-mesh for the density of states, spin-polarised): 14 min on 16 vCPUs (Intel Xeon)."]}}